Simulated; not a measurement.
{"series": "decomposition of an adsorbed fragment, as the crystal changes (reaction: Al(CH₃)₂* → AlCH₃* + CH₃*; face: (10-10); cover of the other sites: none; site: two bonded surface atoms; group's atom: the anion; other atom's group: H)", "what_changes": "the crystal", "about": "These values are gathered from the members' own records, and the series may have further members that aren't given here. A pair of members is compared in the methods that have both. The methods disagree on it if two put it in opposite orders, each by more than any stated margin, and it's otherwise too close to tell if one is within that margin. Signs are counted likewise. A percentage is null where the mean size is within the margin. Agreement between methods doesn't show that they're right.", "quantities": [{"quantity": "the reaction energy, in eV", "methods_and_checks": ["Plane-wave PAW DFT on slabs in the DFT code, with no zero-point terms. A learned potential proposed the structures, r²SCAN+rVV10 converged them, and any other method is a single point on those. This sort of step missed our check against measurements. Against a barrier that we estimated from the measured lifetime of SiH₃ on Si(001) and an assumed prefactor, with zero-point terms added and the lowest of our mechanisms, r²SCAN+rVV10 was 0.34 eV too low (36% of its size). On the same structures the error was 0.34 eV (37%) in HSE06-D3(BJ), 0.53 eV (56%) in rev-vdW-DF2, 0.40 eV (43%) in RPBE. RPBE has no dispersion term, so can put a state that dispersion binds, as it does a large adsorbed molecule, far too high. The methods' agreement is therefore also counted without it."], "members": [{"member": "GaN, at two bonded surface atoms (Ga–H and N–Al(CH₃)₂)", "note": "Its own record lists a doubt.", "r²SCAN+rVV10": -0.23, "HSE06-D3(BJ)": -0.22, "rev-vdW-DF2": -0.25, "RPBE": -0.3, "ωB97M-V": -0.22}, {"member": "InN, at two bonded surface atoms (In–H and N–Al(CH₃)₂)", "note": "Its own record lists a doubt. The program warned of one of its states in HSE06-D3(BJ).", "r²SCAN+rVV10": -0.3, "HSE06-D3(BJ)": -0.24, "rev-vdW-DF2": -0.64, "RPBE": -0.59}], "agreement": {"margin": 0.03, "all methods but RPBE": {"on_each_member's_sign": {"agree": 2, "disagree": 0}, "on_each_pair's_order": {"agree": 0, "disagree": 0, "too_close_to_tell": 1}}, "all methods": {"on_each_member's_sign": {"agree": 2, "disagree": 0}, "on_each_pair's_order": {"agree": 0, "disagree": 0, "too_close_to_tell": 1}}, "HSE06-D3(BJ) against r²SCAN+rVV10": {"on_each_member's_sign": {"agree": 2, "disagree": 0}, "on_each_pair's_order": {"agree": 0, "disagree": 0, "too_close_to_tell": 1}, "mean_difference": 0.035, "mean_absolute_difference_as_percent_of_the_mean_size": 13.2, "mean_absolute_difference_in_changes_between_members_as_percent_of_their_mean_size": 71.4}, "rev-vdW-DF2 against r²SCAN+rVV10": {"on_each_member's_sign": {"agree": 2, "disagree": 0}, "on_each_pair's_order": {"agree": 1, "disagree": 0}, "mean_difference": -0.18, "mean_absolute_difference_as_percent_of_the_mean_size": 67.9, "mean_absolute_difference_in_changes_between_members_as_percent_of_their_mean_size": 457.1}, "RPBE against r²SCAN+rVV10": {"on_each_member's_sign": {"agree": 2, "disagree": 0}, "on_each_pair's_order": {"agree": 1, "disagree": 0}, "mean_difference": -0.18, "mean_absolute_difference_as_percent_of_the_mean_size": 67.9, "mean_absolute_difference_in_changes_between_members_as_percent_of_their_mean_size": 314.3}}}]}